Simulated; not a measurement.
{"formula": "Y4RuPd2", "space_group": "R-3m", "property": "plasma frequency and Fermi velocity", "method": {"name": "r²SCAN", "program": "The DFT code and BoltzTraP2 26.3.1", "known_error": "In our tests on 28 metals, its plasma frequencies missed the measured ones by 13% in the median and were mostly too high, most of all in the magnets Fe and FeSn, at 1.7 and 2.6 times the measured."}, "notes": ["BoltzTraP2 interpolated the bands from 144 irreducible k-points. The sums over the Fermi surface are at 300 K, without spin–orbit coupling. The plasma frequency is Drude's, unscreened. All electrons are taken to have one mean free path λ, which isn't calculated. Correlations that make electrons heavier are left out."], "values": {"plasma_frequency_eV": 3.76, "rms_fermi_velocity_1e5_m_per_s": 4.98, "resistivity_times_mean_free_path_1e-16_ohm_m2": 18.1, "lowest_plasma_frequency_eV": 3.74, "highest_plasma_frequency_eV": 3.79, "resistivity_times_mean_free_path_along_best_axis_1e-16_ohm_m2": 17.7, "resistivity_times_mean_free_path_along_worst_axis_1e-16_ohm_m2": 18.3}, "structure": {"cell": {"a": 4.864, "c": 24.065}, "sites": [["Y", "6c", 0, 0, 0.1223], ["Y", "6c", 0, 0, 0.3734], ["Ru", "3a", 0, 0, 0], ["Pd", "6c", 0, 0, 0.2504]], "relaxed_in": "r²SCAN", "starting_structure": "a calculated one from the Alexandria database"}, "ground_state": {"method": "r²SCAN", "program": "dft", "energy_above_hull_meV_per_atom": 62, "magnetic_order": "none"}, "notes_on_the_results": {"notes": ["The plasma frequency is 3.74 eV in the ab plane and 3.79 along c, with a root mean square of 3.76. On their own k-mesh, these sums have 0.51 states per eV and atom at the Fermi level.", "The resistivity times λ is 18.3 × 10⁻¹⁶ Ω m² in the ab plane and 17.7 along c, with a harmonic mean of 18.1."]}, "run_times": {"this_property": ["r²SCAN single point with band energies, 2 runs (7 atoms, 256 k-points): 14 s (bands at 58 k-points) and 17 s (bands at 144 k-points) on 4 vCPUs (AMD EPYC).", "r²SCAN single point with band energies (7 atoms, 256 k-points, bands at 320 k-points): 10 s on 16 vCPUs (AMD EPYC).", "BoltzTraP2, band interpolation and Boltzmann transport, 2 runs (7 atoms, 4 bands): 3 s (58 irreducible k-points) and 3 s (144 irreducible k-points) on 4 vCPUs (AMD EPYC).", "Together these used 5.1 vCPU-minutes."]}}